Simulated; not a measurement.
{"formula": "Sr2NiAuIn4", "space_group": "Amm2", "property": "orbital make-up of the electronic states", "method": {"name": "r²SCAN, with Löwdin's projections of the states", "program": "our DFT code", "known_error": "In our tests on 61 crystals, our DFT code and VASP agreed within 0.05 eV on a centre and 1 point on a share nine times in ten, but another choice of orbitals often changes a share by 10 to 60% of itself, and typically moves a centre by 0.1 eV, or by 0.3 for an early metal's d and 0.7 for a metal's p."}, "notes": ["Our DFT code projects the states on free atoms' orbitals, made orthogonal by Löwdin's method, and our own script averages over energy, so counts and shares are approximate.", "A shell's centre is the mean energy of the middle 80% of its filled states, over all its element's atoms, and its marks are the means around their 10% and 90% points. Its count includes its share of the bonds, so a formally empty shell has one too.", "Energies are from the Fermi level, and states are counted down to −12 eV, or −17 for In 5s and In 5p. A shell may have gaps between its marks, so its centre is a mean and needn't be a level. Weight in a distant band can pull a mark far out, and the centre too.", "Densities of states are of both spins, and are converged to about 5%, except beside narrow peaks and in dips. Those at the Fermi level are averaged over about 0.1 eV, so beside a steep edge they take in its tail.", "The rest of the states lies in shells that aren't named, such as most elements' outer s, or in no orbital, as between the atoms. Most metals' empty p shells aren't projected on, so their neighbours' counts and shares take in part of that weight.", "The empty d shell of Sr is projected on for the shares, and not for the counts.", "The d shell of Sr is wide enough to take in part of the neighbours' states, so its weight at the Fermi level can be too high.", "These states are calculated without spin–orbit coupling, which would split Au 5d and In 5p."], "values": {"filled_shells": {"Ni 3d": {"electrons_per_atom": 9.0, "centre_eV": -1.48, "lower_mark_eV": -2.2, "upper_mark_eV": -0.8}, "Au 5d": {"electrons_per_atom": 9.6, "centre_eV": -5.13, "lower_mark_eV": -6.0, "upper_mark_eV": -4.1}, "In 5s": {"electrons_per_atom": 1.3, "centre_eV": -5.5, "lower_mark_eV": -8.1, "upper_mark_eV": -1.8}, "In 5p": {"electrons_per_atom": 2.4, "centre_eV": -2.56, "lower_mark_eV": -6.4, "upper_mark_eV": -0.4}}, "states_at_the_fermi_level_per_eV_per_atom": 0.43, "mean_states_per_eV_per_atom_in_ranges_from_the_fermi_level": {"−1.5 to 0 eV": 0.77, "−0.3 to 0 eV": 0.48, "0 to 0.3 eV": 0.38, "0 to 1.5 eV": 0.37}, "shares_at_the_fermi_level_percent": {"In 5p": 48, "Sr 4d": 22, "Ni 3d": 13, "In 5s": 7, "Au 5d": 2, "the rest": 8}, "states_at_the_fermi_level_per_eV_per_atom_of_its_element": {"Sr 4d": 0.37, "Ni 3d": 0.45, "Au 5d": 0.065, "In 5s": 0.06, "In 5p": 0.41}}, "structure": {"cell": {"a": 7.842, "b": 4.452, "c": 11.377}, "sites": [["Sr", "2a", 0, 0, 0], ["Sr", "2b", 0.5, 0, 0.1119], ["Ni", "2a", 0, 0, 0.2744], ["Au", "2b", 0.5, 0, 0.8311], ["In", "4c", 0.1852, 0, 0.7092], ["In", "4c", 0.2901, 0, 0.3968]], "relaxed_in": "r²SCAN", "starting_structure": "a calculated one from the Open Quantum Materials Database"}, "ground_state": {"method": "r²SCAN", "program": "our DFT code", "energy_above_hull_meV_per_atom": 52, "magnetic_order": "none"}, "notes_on_the_results": {"notes": ["Within 1.5 eV of the Fermi level the density of states, per eV and atom and averaged over about 0.1 eV, is highest (1.88) at the lower end of that range. Within 1.5 eV of the Fermi level it is lowest (0.30) at +0.80 eV."]}, "run_times": {"this_property": ["Our DFT code, r²SCAN single point with density of states, 2 runs (8 atoms, 405 k-points, 2,304-point k-mesh for the density of states): 58 to 71 s each on 16 vCPUs (AMD EPYC).", "Of these, the runs added for the analysis of the shells (methods run: r²SCAN) used 15 vCPU-minutes.", "Of these, the runs added for the analysis of the Fermi level (methods run: r²SCAN) used 19 vCPU-minutes.", "A calculation may also rest on runs that weren't added for it."]}}